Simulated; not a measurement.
{"formula": "ZnTaO3F", "space_group": "P-1", "property": "point defect", "of": {"defect": "Ta on Zn's site"}, "method": {"name": "HSE06 supercell at one k-point, with the atoms held where r²SCAN left them after a search in PBEsol, and corrected for its size", "program": "VASP 6.6.1, with our DFT code for the band gap and the permittivities, and pydefect 0.10.1 for the correction"}, "notes": ["Charges from +3 to −1 were calculated, in a supercell of 72 atoms whose images lie 9.9 Å apart. There, at one mean-value k-point, away from Γ, VASP relaxed 19 defect structures with PBEsol, and then, with r²SCAN, the best at each charge that the defect held. A relaxation stops, often at its first step in the second functional, once it is predicted to gain under 4 meV more in the first or 8 meV in the second, and that gain is counted. One that runs out of steps may have up to 50 meV left. The size correction (after Kumagai and Oba) uses a static permittivity of 8.0 to 17.6 by axis.", "Where Ta has a partly filled d or f shell, its levels are less sure, since its structures and spins come from semilocal functionals, and a hybrid too can misplace such a shell.", "Each charge's spin was chosen at a k-point that splits degenerate levels, and in PBEsol unless another came close there, so a higher one may be the true one. Only the nearest neighbours are listed, so longer bonds may be left out.", "The remaining notes are on the crystal's structure and ground state.", "In a wide-gap oxide of Ti, V, Nb, Ta, Mo or W, the gap in r²SCAN is typically 0 to 15% below the measured edge of absorption, by our tests."], "caution": "Some of these results are doubtful; see the notes after them.", "values": {"host_band_gap_eV": 5.98, "stable_charges": [3, 2, 1, 0, -1], "transition_levels": [{"charges": "+3/+2", "above_valence_band_eV": 4.24, "below_conduction_band_eV": 1.74}, {"charges": "+2/+1", "above_valence_band_eV": 4.32, "below_conduction_band_eV": 1.65}, {"charges": "+1/0", "above_valence_band_eV": 4.53, "below_conduction_band_eV": 1.44}, {"charges": "0/-1", "above_valence_band_eV": 5.02, "below_conduction_band_eV": 0.96}]}, "structure": {"cell": {"a": 3.788, "b": 6.655, "c": 6.503, "alpha": 69.05, "beta": 88.51, "gamma": 87.3}, "sites": [["Zn", "2i", 0.1253, 0.3488, 0.2076], ["Ta", "2i", 0.2494, 0.1603, 0.7856], ["O", "2i", 0.212, 0.384, 0.9021], ["O", "2i", 0.2431, 0.3097, 0.4955], ["O", "2i", 0.2504, 0.9191, 0.1417], ["F", "2i", 0.2679, 0.8665, 0.739]], "relaxed_in": "r²SCAN", "starting_structure": "a calculated one from the Open Quantum Materials Database"}, "ground_state": {"method": "r²SCAN", "program": "our DFT code", "energy_above_hull_meV_per_atom": 33, "magnetic_order": "none"}, "notes_on_the_results": {"notes": ["VASP then ran HSE06 on five of the defect's structures and on the perfect cell, with the atoms held. Those are the states that were stable in r²SCAN or might become so, with any other spin that lay lowest in PBEsol but that neither of the two could hold, and the hybrid hasn't tested any other charge. The valence-band top is the perfect cell's highest level, moved by r²SCAN's step from its k-point to the true top, and the gap of 6.0 eV is HSE06's by our DFT code. These values leave out spin–orbit coupling, which narrows the ground state's gap by 0.02 eV.", "As the Fermi level rises through the gap, the defect's charge goes from +3 to +2, then +1, then 0, then −1. (+3/+2) lies 4.24 eV above the valence-band top and 1.74 eV below the conduction-band bottom. (+2/+1) lies 4.32 eV above the valence-band top and 1.65 eV below the conduction-band bottom. (+1/0) lies 4.53 eV above the valence-band top and 1.44 eV below the conduction-band bottom. (0/−1) lies 5.02 eV above the valence-band top and 0.96 eV below the conduction-band bottom.", "Counting from the valence-band top, the study from r²SCAN's energies, in the same gap, has (+3/+1) at 4.22 eV; (+1/0) at 4.52 eV; (0/−1) at 5.00 eV.", "At a charge of +3, it has 4 O at 1.92 to 1.99 Å and 2 F at 2.04 to 2.11 Å, where Zn had 3 O at 1.86 to 2.06 Å and 1 F at 2.05 Å, and lies 0.6 Å off the site, and one Zn atom has moved 1.0 Å away from the defect's site. At a charge of +2, with one unpaired electron and 58% of the atoms' spin on one Ta, it has 4 O at 1.93 to 2.03 Å and 2 F at 2.07 to 2.15 Å, where Zn had 3 O at 1.86 to 2.06 Å and 1 F at 2.05 Å, and lies 0.6 Å off the site, and one Zn atom has moved 1.0 Å away from the defect's site. At a charge of +1, it has 4 O at 1.89 to 2.03 Å and 1 F at 2.16 Å, where Zn had 3 O at 1.86 to 2.06 Å and 1 F at 2.05 Å (of which 1 F is now 3.23 Å away), and lies 1.0 Å off the site, and one Zn atom has moved 0.9 Å away from the defect's site. At a charge of 0, with one unpaired electron and 57% of the atoms' spin on one Ta, it has 4 O at 1.91 to 2.05 Å, where Zn had 3 O at 1.86 to 2.06 Å and 1 F at 2.05 Å (of which 1 F is now 3.23 Å away), and lies 1.0 Å off the site, and one Zn atom has moved 1.0 Å off its site. At a charge of −1, it has 4 O at 1.93 to 2.10 Å, where Zn had 3 O at 1.86 to 2.06 Å and 1 F at 2.05 Å (of which 1 F is now 3.36 Å away), and lies 1.2 Å off the site, and one Zn atom has moved 1.1 Å off its site.", "The charges +2 and +1 are stable by 0.10 eV at most, which is within this method's error, so they may not all be stable. In such a compound of Ta, HSE06's gap may be too wide as well as too narrow, and the levels' depths err with it."], "on_the_method": {"known_error": "This sort of defect wasn't checked systematically, but donors' levels deeper than 0.1 eV were 0.3 eV from measured ones on average, and anion vacancies' 0.5 eV."}}, "run_times": {"this_property": ["Our DFT code, r²SCAN single point (12 atoms, 54 k-points): 10 s on 4 vCPUs (AMD EPYC).", "Our DFT code, HSE06 single point with band energies (12 atoms, 45 k-points, bands at 8 k-points): 94 s on 16 vCPUs (AMD EPYC).", "Our DFT code, r²SCAN single point with band energies (12 atoms, 128 k-points, bands at 4 k-points): 14 s on 4 vCPUs (AMD EPYC).", "Our DFT code, r²SCAN DFPT Γ-point phonons, permittivity and Born charges with their ground state (12 atoms, 54 k-points, further k-points of its own for the field's response): 24 s on 16 vCPUs (AMD EPYC).", "pydefect, finite-size charge corrections, 24 runs: 2 to 3 s each on 4 vCPUs, summing to 57 s.", "Its runs, timed or not, include those on the perfect crystal, and the semilocal search for the defect's structures."]}}